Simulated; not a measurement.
{"formula": "Y3Mg3Ir2Al", "space_group": "P-62m", "property": "Bader charges", "method": {"name": "r²SCAN, with Bader's analysis of the density", "program": "our DFT code", "known_error": "In our tests on over 100 crystals, our DFT code's and VASP's mean charges of an element differed by 0.01 e in the median, and by about 0.3 e at most, in perchlorates, where our DFT code's match a calculation with all the electrons."}, "notes": ["A Bader charge is not an oxidation state: in a salt it's usually smaller, and in an alloy it also counts how the atoms share the space.", "Our own script averages the atoms' charges, and gives any maximum of the density on a bond between two like atoms of a non-metal or metalloid to those atoms.", "Electrons between the atoms, as in an electride, count as an atom's unless the density has a maximum there.", "The values leave out spin–orbit coupling."], "values": {"mean_charges_e": {"Y": 1.6, "Mg": 1.42, "Ir": -3.03, "Al": -2.99}, "mean_basin_volumes_Å3": {"Y": 16.6, "Mg": 7.2, "Ir": 39.2, "Al": 42.9}}, "structure": {"cell": {"a": 7.296, "c": 4.175}, "sites": [["Y", "3f", 0.4262, 0, 0], ["Mg", "3g", 0.7486, 0, 0.5], ["Ir", "2d", "1/3", "2/3", 0.5], ["Al", "1a", 0, 0, 0]], "relaxed_in": "r²SCAN", "starting_structure": "a calculated one from the Open Quantum Materials Database"}, "ground_state": {"method": "r²SCAN", "program": "our DFT code", "energy_above_hull_meV_per_atom": 102, "magnetic_order": "none"}, "run_times": {"this_property": ["Our DFT code, r²SCAN single point with Bader charges (9 atoms, 588 k-points): 39 s on 4 vCPUs (Intel Xeon)."]}}